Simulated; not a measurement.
{"series": "A molecule breaks one of a surface atom's bonds (the etchant: H₂O₂; the proton's relay: none; the surface: Si₀.₅Ge₀.₅(100)-(2×1), with one H on each dimer atom; the site: 5; the atom's end groups: H; the atom's bonds to the solid: 3; the kind of bond: one to the solid)", "what_changes": "the bond", "about": "These values are gathered from the members' own records, and the series may have further members that aren't given here. A pair of members is compared in the methods that have both. The methods disagree on it if two put it in opposite orders, each by more than any stated margin, and it's otherwise too close to tell if one is within that margin. Signs are counted likewise. A percentage is null where the mean size is within the margin. Agreement between methods doesn't show that they're right.", "quantities": [{"quantity": "the reaction energy, in eV", "methods_and_checks": ["Plane-wave PAW DFT on slabs in VASP 6.6.1, with no zero-point terms. A learned potential proposed the structures, r²SCAN+rVV10 converged them, and any other method is a single point on those. Where 17 saddles from the same search were set against experiments, mostly for small molecules on silicon and metals, r²SCAN+rVV10's energy from the gas was off by 0.38 eV on average (70% of their mean size), and too low in 16. Against seven measured activation energies of eliminations from silanes, halodisilanes and germanes in the gas, r²SCAN+rVV10 with zero-point terms was off by 0.18 eV on average (8%), and missed our mark on the changes between like reactions (0.28 eV off, or about 100% of their mean size). On those molecules ωB97M-V (7%) and CCSD(T) (5%) met our marks. The highest step of one atom's removal didn't predict the measured activation energies of eight whole etches of Si and SiO₂, and missed our mark. Three of those, all by halogens or their atoms, had a stage for which no path to a stable product was found, and the other five were off by 0.8 eV on average (about 80%). These checks, and any counts of repeated searches, are from calculations in our DFT code, another code. The quickest 26 of 28 steps that were searched afresh in both codes had the same sort of outcome, though in one a search found only a part of the path. Their r²SCAN+rVV10 barriers and other energies differed by a mean 0.018 eV (under 2%), and by at most 0.05 eV but for two reaction energies (0.13 and 0.28 eV), whose searches probably found different products. The other 2 weren't compared. RPBE has no dispersion term, so can put a state that dispersion binds, as it does a large adsorbed molecule, far too high. The methods' agreement is therefore also counted without it."], "members": [{"member": "to *Ge (a back bond)", "note": "Its own record lists a doubt. A search for the etchant's first reaction there has a record of its own.", "r²SCAN+rVV10": -2.82, "HSE06-D3(BJ)": -2.6, "rev-vdW-DF2": -2.68, "RPBE": -2.03}, {"member": "to *Si (a back bond)", "note": "Its own record lists a doubt. A search for the etchant's first reaction there has a record of its own.", "r²SCAN+rVV10": -3.58, "HSE06-D3(BJ)": -3.37, "rev-vdW-DF2": -3.4, "RPBE": -2.75}, {"member": "to *SiH (a dimer bond)", "note": "Its own record lists a doubt. A search for the etchant's first reaction there has a record of its own.", "r²SCAN+rVV10": -4.68, "HSE06-D3(BJ)": -4.55, "rev-vdW-DF2": -4.41, "RPBE": -3.83}], "agreement": {"margin": 0.03, "all methods but RPBE": {"on_each_member's_sign": {"agree": 3, "disagree": 0}, "on_each_pair's_order": {"agree": 3, "disagree": 0}}, "all methods": {"on_each_member's_sign": {"agree": 3, "disagree": 0}, "on_each_pair's_order": {"agree": 3, "disagree": 0}}, "HSE06-D3(BJ) against r²SCAN+rVV10": {"on_each_member's_sign": {"agree": 3, "disagree": 0}, "on_each_pair's_order": {"agree": 3, "disagree": 0}, "mean_difference": 0.187, "mean_absolute_difference_as_percent_of_the_mean_size": 5.1, "mean_absolute_difference_in_changes_between_members_as_percent_of_their_mean_size": 4.8}, "rev-vdW-DF2 against r²SCAN+rVV10": {"on_each_member's_sign": {"agree": 3, "disagree": 0}, "on_each_pair's_order": {"agree": 3, "disagree": 0}, "mean_difference": 0.197, "mean_absolute_difference_as_percent_of_the_mean_size": 5.3, "mean_absolute_difference_in_changes_between_members_as_percent_of_their_mean_size": 7.0}, "RPBE against r²SCAN+rVV10": {"on_each_member's_sign": {"agree": 3, "disagree": 0}, "on_each_pair's_order": {"agree": 3, "disagree": 0}, "mean_difference": 0.823, "mean_absolute_difference_as_percent_of_the_mean_size": 22.3, "mean_absolute_difference_in_changes_between_members_as_percent_of_their_mean_size": 3.2}}}]}